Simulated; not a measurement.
{"formula": "Cr2VS4", "space_group": "Cm", "property": "phonon spectrum", "method": {"name": "harmonic phonons by finite displacements in r²SCAN", "program": "The DFT code for the forces and phonopy 4.13 for the dynamical matrices, with our own scripts for the force constants, their interpolation and the sums", "known_error": "In our tests of r²SCAN on magnetic insulators, mostly with a U, the highest optical frequency at Γ, without any longitudinal shift, was typically 1% from the measured one and at worst 35% (17 crystals), and the entropy, which lacks the spins' part, up to 22% too low (4). Those tests had phonopy's usual interpolation, and not this one, which hasn't been tested against measurement. It's least sure for the softest sound waves, which it can make too stiff or too soft, and so for the displacements, above all in layers, chains or molecules."}, "notes": ["The force constants are from frozen waves at 8 distinct wavevectors, on a superlattice that is at least 6 Å across.", "Its magnetic state has less symmetry than its space group, as has any distortion that comes with it, which can split modes, and where it makes two kinds of one named point, the softer is listed.", "The LO–TO splitting is from Born charges and ε∞ found by perturbation theory with PBEsol+U, on the crystal as relaxed in PBEsol+U, with a U of 2.8 eV on Cr and 2.4 eV on V, so the longitudinal modes and the highest frequency are less sure than the rest.", "The optical frequencies at Γ are without the shift of the longitudinal modes.", "On a superlattice under 10 Å across the displacements may be off by 5% or more, since it has few of the long waves on which they rest.", "The sums over the modes are given whether or not the crystal survives to each temperature, and leave out anharmonicity, thermal expansion and the spins' part.", "An instability between the calculated wavevectors could be missed, as could a weak one to a uniform strain.", "The Debye temperature is that of a Debye spectrum with the same mean frequency, and can lie far from the usual one, which rests on the sound waves.", "Wavevectors q are in the reciprocal axes of the conventional cell.", "The remaining notes are on the crystal's structure and ground state.", "r²SCAN can choose the wrong magnetic order, or give one to a crystal that really has none."], "caution": "The crystal's structure or ground state is in some doubt; see the notes after the results.", "structure": {"cell": {"a": 12.637, "b": 3.417, "c": 6.069, "beta": 117.85}, "sites": [["Cr", "2a", 0, 0, 0], ["Cr", "2a", 0.2648, 0, 0.2825], ["V", "2a", 0.5204, 0, 0.5614], ["S", "2a", 0.1377, 0, 0.8425], ["S", "2a", 0.3807, 0, 0.7339], ["S", "2a", 0.6302, 0, 0.3092], ["S", "2a", 0.8897, 0, 0.2449]], "relaxed_in": "r²SCAN", "starting_structure": "a calculated one from the Materials Project"}, "values": {"has_imaginary_modes": false, "highest_frequency_cm-1": 381, "optical_frequencies_at_gamma_cm-1": [158, 170, 173, 192, 200, 228, 249, 263, 276, 288, 299, 320, 326, 331, 339, 342, 367, 376], "highest_longitudinal_frequency_at_gamma_cm-1": 381, "frequencies_at_zone_boundary_cm-1": {"q = (1, 0, 1/2)": [70, 81, 131, 141, 153, 166, 171, 175, 236, 248, 273, 279, 286, 306, 317, 325, 328, 341, 348, 366, 378], "q = (0, 0, 1/2)": [92, 110, 117, 123, 153, 162, 174, 188, 224, 254, 267, 272, 283, 300, 317, 330, 332, 338, 354, 372, 376], "q = (1, 0, 0)": [93, 102, 138, 138, 143, 163, 179, 193, 207, 239, 262, 281, 300, 307, 325, 326, 333, 341, 344, 375, 378], "q = (1/2, 1/2, 1/2)": [126, 144, 153, 162, 169, 188, 200, 215, 227, 244, 260, 277, 286, 304, 313, 320, 331, 341, 345, 352, 361], "q = (1/2, 1/2, 0)": [130, 134, 157, 164, 184, 195, 200, 204, 225, 246, 262, 277, 291, 301, 306, 326, 329, 335, 342, 350, 363]}, "dispersion_cm-1": {"(ζ, 0, 0)": {"ζ = 0": [0, 0, 0, 158, 171, 173, 192, 200, 234, 254, 270, 276, 288, 299, 321, 326, 332, 340, 345, 368, 379], "ζ = 1/4*": [31, 32, 45, 158, 168, 174, 191, 197, 229, 252, 270, 279, 289, 299, 321, 327, 331, 340, 345, 370, 379], "ζ = 1/2*": [60, 61, 87, 156, 162, 170, 186, 192, 221, 248, 267, 281, 295, 300, 321, 328, 331, 340, 344, 374, 378], "ζ = 3/4*": [83, 87, 122, 147, 151, 164, 182, 193, 211, 242, 263, 281, 299, 305, 323, 328, 332, 340, 344, 375, 378], "ζ = 1": [93, 102, 138, 138, 143, 163, 179, 193, 207, 239, 262, 281, 300, 307, 325, 326, 333, 341, 344, 375, 378]}, "(0, ζ, 0)": {"ζ = 0": [0, 0, 0, 159, 170, 173, 192, 200, 228, 253, 265, 277, 289, 302, 321, 328, 331, 341, 344, 367, 376], "ζ = 1/4*": [84, 101, 132, 171, 178, 187, 196, 204, 229, 239, 256, 275, 284, 296, 317, 322, 335, 342, 346, 358, 368], "ζ = 1/2*": [133, 138, 150, 166, 179, 189, 202, 217, 219, 246, 262, 277, 289, 300, 315, 323, 329, 333, 343, 351, 362], "ζ = 3/4*": [115, 121, 132, 165, 171, 178, 192, 196, 217, 248, 269, 278, 292, 308, 316, 322, 332, 336, 341, 358, 368], "ζ = 1": [93, 102, 138, 138, 143, 163, 179, 193, 207, 239, 262, 281, 300, 307, 325, 326, 333, 341, 344, 375, 378]}, "(0, 0, ζ)": {"ζ = 0": [0, 0, 0, 158, 170, 173, 192, 201, 229, 251, 265, 276, 289, 299, 320, 326, 332, 340, 343, 368, 380], "ζ = 1/8*": [29, 32, 49, 157, 167, 170, 183, 210, 224, 251, 265, 277, 290, 298, 320, 326, 330, 339, 345, 369, 380], "ζ = 1/4*": [56, 62, 95, 149, 154, 163, 179, 214, 218, 252, 265, 277, 289, 297, 319, 328, 329, 338, 349, 371, 378], "ζ = 3/8*": [79, 90, 126, 134, 146, 156, 175, 200, 223, 253, 266, 275, 285, 299, 318, 329, 331, 338, 353, 372, 376], "ζ = 1/2": [92, 110, 117, 123, 153, 162, 174, 188, 224, 254, 267, 272, 283, 300, 317, 330, 332, 338, 354, 372, 376]}}, "density_of_states": {"bin_width_cm-1": 20, "percent_of_modes": [0, 0, 0, 1, 2, 3, 6, 6, 8, 7, 5, 4, 6, 8, 6, 8, 13, 9, 7]}, "mean_frequency_cm-1": 249, "mean_frequency_by_element_cm-1": {"Cr": 215, "V": 211, "S": 275}, "debye_temperature_of_the_mean_frequency_K": 478, "widest_gap_cm-1": 0, "zero_point_energy_meV_per_atom": 46.3, "vibrational_free_energy_meV_per_atom": {"50 K": 46, "100 K": 45, "200 K": 34, "298 K": 14, "600 K": -88, "1000 K": -282}, "vibrational_entropy_J_per_K_mol_atoms": {"50 K": 1.0, "100 K": 5.2, "200 K": 15.5, "298 K": 23.7, "600 K": 40.0, "1000 K": 52.5}, "isochoric_heat_capacity_J_per_K_mol_atoms": {"50 K": 2.8, "100 K": 10.2, "200 K": 19.0, "298 K": 21.9, "600 K": 24.1, "1000 K": 24.6}, "isochoric_specific_heat_at_298_K_J_per_g_K": 0.542, "mean_on_site_force_constant_N_per_m": {"Cr": 161, "V": 154, "S": 154}, "rms_displacement_along_one_axis_at_298_K_Å": {"Cr": 0.073, "V": 0.076, "S": 0.074}, "rms_displacement_along_one_axis_at_0_K_Å": {"Cr": 0.042, "V": 0.043, "S": 0.047}, "rms_displacement_by_axis_at_298_K_Å": {"Cr": {"a": 0.073, "b": 0.074, "c": 0.073}, "V": {"a": 0.077, "b": 0.079, "c": 0.073}, "S": {"a": 0.077, "b": 0.073, "c": 0.073}}}, "ground_state": {"method": "r²SCAN", "program": "dft", "energy_above_hull_meV_per_atom": null, "magnetic_order": "antiferromagnetic"}, "notes_on_the_results": {"notes": ["For the interpolation, each force constant, apart from the dipoles' part, which is summed by Ewald's method, is shared among its pair's periodic images, with weights that fall as the seventh power of their distance, and the shares are then adjusted to meet Born and Huang's conditions of rotational invariance and zero stress. That leaves the modes at the superlattice's own wavevectors as they were calculated.", "The zone's boundary is listed only where a wave doubles the cell. The softest mode there has 42% of its kinetic energy on S, 38% on Cr and 20% on V.", "The spectrum has no gap wider than 6 cm⁻¹.", "The forces are those of its calculated antiferromagnetic order at 0 K.", "The dispersion's lines are in the reciprocal axes of the conventional cell, and run from Γ up to the wave that doubles the primitive cell. A point with * is interpolated, which is least sure for the lowest branches, and can make a real mode imaginary, or an imaginary one real. At ζ = 0 the longitudinal modes have their shift for that direction. On a superlattice under 10 Å across, a low mode with * can be off by half or more, as one was in our test of HfVGe. The moments make some equivalent directions unlike. Each line is only one of those, and its indices don't say which.", "The remaining notes are on the crystal's structure and ground state.", "The crystal lies 45 meV per atom above another structure of this formula, one from the Materials Project in space group C2/m.", "In its magnetic order, a distortion strains the crystal by up to 0.4% and shifts atoms by up to 0.07 Å, which is averaged out in the structure that is given.", "Without a U, the gap in r²SCAN of a compound with moments on an open d shell can be several times too narrow."]}, "run_times": {"this_property": ["r²SCAN single point, 190 runs (spin-polarised): from 18 s (14 atoms, 288 k-points) to 3.3 min (28 atoms, 144 k-points) on 16 vCPUs, summing to 3.4 h.", "PBEsol+U single point, 14 runs (14 atoms, spin-polarised): from 9 s (3×3×3 k-mesh, light settings) to 60 s (48 k-points) on 4 vCPUs, summing to 7.0 min.", "PBEsol+U single point, 2 runs (14 atoms, spin-polarised): 18 s (192 k-points) and 18 s (180 k-points) on 16 vCPUs (AMD EPYC).", "PBEsol+U search for the lowest filling of the orbitals, 2 runs (14 atoms, 18 k-points, spin-polarised, light settings): 9 to 28 s each on 4 vCPUs.", "PBEsol+U relaxation (14 atoms, 100 k-points, spin-polarised, 6 steps): 39 s on 16 vCPUs (AMD EPYC).", "PBEsol+U single point with band energies, 3 runs (14 atoms, 180 k-points, spin-polarised): from 17 s (bands at 15 k-points) to 53 s (bands at 261 k-points) on 16 vCPUs, summing to 95 s.", "PBEsol+U DFPT permittivity and Born charges with their ground state (14 atoms, 180 k-points, 630-point k-mesh for the density and further k-points of its own for the field's response, spin-polarised): 6.8 min on 32 vCPUs (Intel Xeon).", "phonopy, phonon spectrum and thermal properties from given force constants (7 atoms): 3 s on 4 vCPUs (Intel Xeon).", "phonopy, phonon spectrum and thermal properties from given force constants (7 atoms): 15 s on 1 vCPU (Intel Xeon).", "phonopy, phonon density of states from given force constants (7 atoms): 6 s on 1 vCPU (Intel Xeon).", "phonopy, phonon dispersion from given force constants (7 atoms): 1 s on 1 vCPU (Intel Xeon).", "Together these used 60 vCPU-hours."]}}